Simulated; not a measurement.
{"formula": "La3Rh3Te4", "space_group": "I-43d", "property": "electric field gradients and quadrupole couplings", "method": {"name": "r²SCAN", "program": "dft", "known_error": "In our tests on 74 crystals, 83 quadrupole couplings of various elements lay typically 10% from the measured ones, and within 25% four times in five, though small ones can be far off."}, "notes": ["The gradients are for atoms at rest. Vzz is the tensor's principal value of largest size. A coupling is the size of eQVzz/h, for the isotope's tabulated quadrupole moment Q (Stone, IAEA, INDC(NDS)-0833, 2021).", "Spin–orbit coupling is left out, which can move the gradients at and beside Te. In our tests it moved some heavy elements' by next to nothing, and Bi's in Bi₂Se₃ by over half."], "caution": "Some of these results are doubtful; see the notes after them.", "structure": {"cell": {"a": 9.968}, "sites": [["La", "12a", 0.375, 0, 0.25], ["Rh", "12b", 0.875, 0, 0.25], ["Te", "16c", 0.0781, 0.0781, 0.0781]], "relaxed_in": "r²SCAN", "starting_structure": "a guess, made by putting other elements into another crystal's structure, and relaxing or resizing it with learned potentials"}, "values": {"sites": {"La": {"Vzz_1e21_V_per_m2": 6.25, "asymmetry": 0.0, "Vzz_axis": "along ⟨100⟩", "isotope": "139La", "quadrupole_coupling_size_MHz": 31.1, "highest_NQR_line_MHz": 6.67}, "Rh": {"Vzz_1e21_V_per_m2": -1.16, "asymmetry": 0.0}, "Te": {"Vzz_1e21_V_per_m2": -21.4, "asymmetry": 0.0}}}, "ground_state": {"method": "r²SCAN", "program": "dft", "energy_above_hull_meV_per_atom": 54, "magnetic_order": "none", "kind_of_order_is_decided_in_this_method": false}, "notes_on_the_results": {"notes": ["Among the atoms of La, Vzz lies along 3 different directions.", "At Rh and Te, a coarser mesh of k-points may change the gradient by up to a quarter, or by 0.04 × 10²¹ V/m² where it is small.", "The remaining notes are on the crystal's structure and ground state.", "The magnetic order is undecided, since the lowest states are too close to rank with confidence."]}, "run_times": {"this_property": ["r²SCAN single point with electric field gradients (20 atoms, 8×8×8 k-mesh): 17 s on 16 vCPUs (AMD EPYC).", "r²SCAN single point with electric field gradients (20 atoms, 6×6×6 k-mesh): 96 s on 4 vCPUs (Intel Xeon).", "Together these used 11 vCPU-minutes."]}}